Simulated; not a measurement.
{"title": "C₂H₅* → H* + C₂H₄(g), at two bonded surface atoms (In–C₂H₅ and bare P) on InP(111)A-2×2", "sort": "β-hydride elimination", "process": "epitaxy on InP from the vapour, or its doping, pretreatment or contamination", "equation": "C₂H₅* → H* + C₂H₄(g)", "surface": "InP(111)A-2×2: one In vacancy in each 2×2 unit. It is clean but for the reacting site. The site is two bonded surface atoms (In and P), of which the first bears C₂H₅ and the second nothing. In the equation, * marks a group on the surface.", "series": [{"series": "β-hydride elimination, as the face changes (reaction: C₂H₅* → H* + C₂H₄(g); crystal: InP; cover of the other sites: none; other atom's group: nothing)", "what_changes": "the face", "here": "(111)A-2×2, at two bonded surface atoms (In–C₂H₅ and bare P)"}, {"series": "β-hydride elimination, as the crystal changes (reaction: C₂H₅* → H* + C₂H₄(g); face: (111)A-2×2; cover of the other sites: none; site: two bonded surface atoms; other atom's group: nothing)", "what_changes": "the crystal", "here": "InP, at two bonded surface atoms (In–C₂H₅ and bare P)"}, {"series": "β-hydride elimination, as the reaction changes (crystal: InP; face: (111)A-2×2; cover of the other sites: none; site: two bonded surface atoms; other atom's group: nothing)", "what_changes": "the reaction", "here": "C₂H₅* → H* + C₂H₄(g), at two bonded surface atoms (In–C₂H₅ and bare P)"}], "method": {"slab": "The slab has 8 atomic layers, and was built at the bulk's r²SCAN+rVV10 lattice constants. Its lowest two layers are held, as is the underside's ending of H on three dangling bonds in four. The top's reconstruction and cover were chosen, and weren't tested against others. For this record DFT relaxed all but the 33 held atoms of the slab's 109 (In₄₅P₄₈C₂H₁₄), in a periodic cell of 14.42 by 14.42 Å at 60° (1.80 nm²) that is 30 Å high.", "dft": "Plane-wave PAW DFT in our DFT code, with a cutoff of 510 eV (around which the plane waves fade out), a 2×2 mesh of k-points shifted from Γ by 0.5 and 0.5 of a step, Gaussian smearing of 0.02 eV and a dipole correction. Each gas is one molecule in a box, at the same cutoff. Structures were converged on r²SCAN+rVV10's own forces, to 0.03 eV/Å unless a doubt says otherwise, by our optimiser, in which a learned potential only chooses the next point. Each energy is then a single point with a search for lower electronic states, magnetic ones included. The values in HSE06-D3(BJ), rev-vdW-DF2 and RPBE are such single points on r²SCAN+rVV10's structures, and not those methods' own minima or saddles. RPBE has no dispersion term, so can put a state that dispersion binds, as it does a large adsorbed molecule, far too high.", "search": "Paths were searched with the potential PET-MAD (PET-MAD-S 1.6, learned from r²SCAN without spin), with D3(BJ) added. From 4 choices of reacting atoms it relaxed 100 poses with the bonds half made, tried to climb from 14 of them to saddles, and drove the bonds from 10 other starts, and found 17 paths, repeats included. The choices were of these sorts: the group's β H atom goes to the In atom that bore the alkyl; the group's β H atom goes to a surface P atom that is bonded to its site; the group's β H atom goes to a surface In atom that is two bonds from its site. 3 of the lowest paths were then tried in DFT. The record gives one that runs downhill from the gas if there is one, and otherwise the lowest, preferring those without side reactions. Each saddle has a negative curvature in DFT, and was followed down on both sides. A lower path, or another reaction altogether, may exist.", "zero_point_terms": "They are harmonic, from the vibrations of 13 atoms at and around the reacting bonds, with all the others held. Each is for r²SCAN+rVV10's own states, and needn't suit a method whose value is between others."}, "known_errors": ["Too few measurements were found to check this sort of step. Against 2 barriers to ethylene's leaving from ethyl groups on Si(001), with and without Ge, with zero-point terms added and the lowest of our mechanisms for each, r²SCAN+rVV10 was off by 0.06 eV on average (3% of their mean size), and too high in 1. On the same structures the error was 0.17 eV (9%) in HSE06-D3(BJ), 0.16 eV (8%) in rev-vdW-DF2, 0.59 eV (31%) in RPBE. Both references rest on desorption peaks with an assumed prefactor, and are uncertain by about 15%.", "In 94 random steps of this kind, a second search with two to four times the tries found a path more than 0.1 eV lower, or one with no barrier, in 6, where barriers averaged 1.0 eV. Six slower ones hadn't ended, and neither search can find a mechanism that wasn't among its routes.", "On our structures, mostly of non-metals, VASP's single points repeated 133 of r²SCAN+rVV10's barriers to 0.008 eV on average (1% of their mean size), and 159 reaction energies to 0.012 eV (1%). A finer k-mesh moved such values by under 0.01 eV on average (under 1%), and by 0.17 eV at most.", "Energies are electronic ones, extrapolated to no smearing, with no zero-point, thermal or entropy terms and no spin–orbit coupling. They hold for this slab and coverage, and the slab's size wasn't varied for this case."], "reacting_bonds": {"site_and_mechanism": "the group's β H atom goes to a surface P atom that is bonded to its site", "bonds_to_form": ["H107–P17"], "bonds_to_break": ["C104–H107"], "bonds_free_to_break_or_stay": ["In4–C104", "In4–C103"]}, "outcome": "One saddle was found on the path.", "values": [{"quantity": "barrier", "definition": "The energy of the saddle less that of the surface before the step.", "eV": {"r²SCAN+rVV10": 1.18, "HSE06-D3(BJ)": 1.11, "rev-vdW-DF2": 1.24, "RPBE": 1.37}, "agreement": "The slab's 3 methods with dispersion span 0.13 eV, or 11% of r²SCAN+rVV10's value.", "zero_point_term_to_add_eV": {"r²SCAN+rVV10": -0.18}}, {"quantity": "reverse barrier", "definition": "The energy of the saddle less that of the path's end.", "eV": {"r²SCAN+rVV10": 0.49, "HSE06-D3(BJ)": 0.51, "rev-vdW-DF2": 0.42, "RPBE": 0.51}, "agreement": "The slab's 3 methods with dispersion span 0.09 eV, or 18% of r²SCAN+rVV10's value.", "zero_point_term_to_add_eV": {"r²SCAN+rVV10": -0.03}}, {"quantity": "reaction energy", "definition": "The energy of the products apart less that of the surface before the step. It's negative where the step releases energy. The surface after was relaxed from this path's end, and may not be in its lowest form.", "eV": {"r²SCAN+rVV10": 0.95, "HSE06-D3(BJ)": 0.87, "rev-vdW-DF2": 0.88, "RPBE": 0.57}, "agreement": "The slab's 3 methods with dispersion agree on the sign, and span 0.08 eV, or 8% of r²SCAN+rVV10's value. RPBE, without dispersion, has the same sign as r²SCAN+rVV10.", "zero_point_term_to_add_eV": {"r²SCAN+rVV10": -0.14}}, {"quantity": "reaction energy before anything leaves", "definition": "The energy of the path's end less that of the surface before the step.", "eV": {"r²SCAN+rVV10": 0.69, "HSE06-D3(BJ)": 0.6, "rev-vdW-DF2": 0.82, "RPBE": 0.86}, "agreement": "The slab's 3 methods with dispersion agree on the sign, and span 0.22 eV, or 32% of r²SCAN+rVV10's value. RPBE, without dispersion, has the same sign as r²SCAN+rVV10.", "zero_point_term_to_add_eV": {"r²SCAN+rVV10": -0.14}}, {"quantity": "desorption energy of what leaves", "definition": "The energy of the products apart less that of the path's end. It includes the surface's relaxation afterwards, and no barrier to it was searched for.", "eV": {"r²SCAN+rVV10": 0.26, "HSE06-D3(BJ)": 0.27, "rev-vdW-DF2": 0.06, "RPBE": -0.29}, "agreement": "The slab's 3 methods with dispersion agree on the sign, and span 0.21 eV, or 81% of r²SCAN+rVV10's value. RPBE, without dispersion, has the opposite sign to r²SCAN+rVV10.", "zero_point_term_to_add_eV": {"r²SCAN+rVV10": 0.0}}], "rate_constants": {"about": "log₁₀ of rates in s⁻¹ over one saddle at one site, by harmonic transition-state theory. Each takes its method's energies, and r²SCAN+rVV10's quantum vibrations of the atoms that the zero-point terms cover, with those under 50 cm⁻¹ raised to that. The spread is that of the methods with dispersion. It isn't the whole error, since tunnelling, other paths, anharmonic motion and the other atoms' entropy are left out. None is given where a barrier is too low for the theory, or from a molecule that the method binds by under 3kT. They haven't been checked against measurements, and aren't rates of growth or etching.", "tables": [{"of": "From the surface before the step over the saddle.", "rates": [{"celsius": 400, "log10_per_second": {"r²SCAN+rVV10": 4.8, "HSE06-D3(BJ)": 5.4, "rev-vdW-DF2": 4.3, "RPBE": 3.4}, "spread_in_decades": 1.1}, {"celsius": 550, "log10_per_second": {"r²SCAN+rVV10": 6.3, "HSE06-D3(BJ)": 6.7, "rev-vdW-DF2": 5.9, "RPBE": 5.1}, "spread_in_decades": 0.8}, {"celsius": 700, "log10_per_second": {"r²SCAN+rVV10": 7.3, "HSE06-D3(BJ)": 7.6, "rev-vdW-DF2": 6.9, "RPBE": 6.3}, "spread_in_decades": 0.7}]}, {"of": "Backwards from the path's end over the saddle. The molecule can desorb instead, so this doesn't rank gases by how readily they react.", "rates": [{"celsius": 400, "log10_per_second": {"r²SCAN+rVV10": 8.9, "HSE06-D3(BJ)": 8.8, "rev-vdW-DF2": null, "RPBE": null}}, {"celsius": 550, "log10_per_second": {"r²SCAN+rVV10": 9.6, "HSE06-D3(BJ)": 9.5, "rev-vdW-DF2": null, "RPBE": null}}, {"celsius": 700, "log10_per_second": {"r²SCAN+rVV10": 10.0, "HSE06-D3(BJ)": 9.9, "rev-vdW-DF2": null, "RPBE": null}}]}]}, "notes": ["rev-vdW-DF2's values are less sure, since the program warned of the surface before the step (changed spin)."], "states": {"about": "All of these are r²SCAN+rVV10's, unless a key names another method. An atom's number is its place in the cell, and a bonded neighbour is any atom within about 1.3 times the sum of the covalent radii, which at a saddle can be a mere contact. Energies count from the surface before the step, with any arriving gas far away. An imaginary wavenumber is from DFT's curvature along a direction that the optimiser's model gave, so its size is a lower limit. Stiff vibrations are the harmonic ones above 1300 cm⁻¹, of the atoms around the reacting bonds alone. Atoms' moments are Hirshfeld's. A slab's gap and edges are those of the whole thin slab at its k-points, surface states and underside included, so they aren't the material's own. Those points omit Γ, so they can overstate even the slab's gap, and serve only to compare states. Where a molecule has no bound empty level, its LUMO is a state of its box. The dipole is the whole cell's, and is positive where its positive end is on top.", "in_order": [{"state": "the surface before the step", "is": "a minimum", "energy_eV": 0.0, "lengths_Å": {"H107–P17": 5.69, "C104–H107": 1.09, "In4–C104": 3.09, "In4–C103": 2.19}, "bonded_neighbours_Å": {"In4": "C103 2.19, P17 2.58, P13 2.60, P14 2.63", "P17": "In6 2.48, In29 2.54, In4 2.58", "C103": "H109 1.09, H108 1.09, C104 1.52, In4 2.19", "C104": "H107 1.09, H106 1.10, H105 1.10, C103 1.52", "H107": "C104 1.09"}, "bader_charges_e": {"In4": 1.01, "P17": -0.76, "C103": -0.3, "C104": 0.05, "H107": -0.01}, "moments_muB": {"cell": 1.0, "P13": 0.28, "P17": 0.23}, "gap_eV": {"r²SCAN+rVV10": 0.08, "HSE06-D3(BJ)": 0.3}, "band_edges_from_the_vacuum_eV": {"HSE06-D3(BJ)": {"highest_filled": -4.78, "lowest_empty": -4.47}}, "dipole_e_Å": 0.0}, {"state": "the path's start", "is": "a minimum", "energy_eV": 0.0, "lengths_Å": {"H107–P17": 3.5, "C104–H107": 1.09, "In4–C104": 3.09, "In4–C103": 2.19}}, {"state": "the saddle", "is": "a saddle", "energy_eV": 1.18, "lengths_Å": {"H107–P17": 1.53, "C104–H107": 1.69, "In4–C104": 3.1, "In4–C103": 2.33}, "angles_deg": {"C104–H107–P17": 143}, "imaginary_wavenumber_per_cm": 677, "stiff_vibrations_per_cm": [1440, 1480, 1538, 3064, 3107, 3132, 3199], "bonded_neighbours_Å": {"In4": "C103 2.33, P13 2.53, P17 2.56, P14 2.63", "P17": "H107 1.53, In6 2.50, In29 2.56, In4 2.56", "C103": "H109 1.09, H108 1.09, C104 1.43, In4 2.33", "C104": "H106 1.08, H105 1.08, C103 1.43", "H107": "P17 1.53"}, "bader_charges_e": {"In4": 0.96, "P17": -0.56, "C103": -0.25, "C104": -0.09, "H107": -0.08}, "moments_muB": {"cell": 1.0, "C104": 0.35, "P17": 0.19}, "gap_eV": {"r²SCAN+rVV10": 0.93, "HSE06-D3(BJ)": 1.34}, "dipole_e_Å": 0.2}, {"state": "the path's end", "is": "a minimum", "energy_eV": 0.69, "lengths_Å": {"H107–P17": 1.42, "C104–H107": 3.89, "In4–C104": 3.07, "In4–C103": 2.3}, "stiff_vibrations_per_cm": [1445, 1492, 2358, 3062, 3128, 3131, 3223], "bonded_neighbours_Å": {"In4": "C103 2.30, P13 2.56, P14 2.60, P17 2.63", "P17": "H107 1.42, In6 2.51, In29 2.57, In4 2.63", "C103": "H108 1.09, H109 1.09, C104 1.42, In4 2.30", "C104": "H106 1.08, H105 1.08, C103 1.42", "H107": "P17 1.42"}, "bader_charges_e": {"In4": 0.97, "P17": -0.17, "C103": -0.24, "C104": -0.1, "H107": -0.46}, "moments_muB": {"cell": 1.0, "C104": 0.51, "In4": 0.13}, "gap_eV": {"r²SCAN+rVV10": 0.79, "HSE06-D3(BJ)": 1.15}, "dipole_e_Å": 0.12}, {"state": "the surface after the step", "is": "a minimum", "lengths_Å": {"H107–P17": 1.42}, "stiff_vibrations_per_cm": [2363], "bonded_neighbours_Å": {"In4": "P13 2.57, P14 2.63, P17 2.65", "P17": "H107 1.42, In6 2.51, In29 2.58, In4 2.65", "H107": "P17 1.42"}, "bader_charges_e": {"In4": 0.63, "P17": -0.16, "H107": -0.46}, "moments_muB": {"cell": 1.0, "In4": 0.53, "P13": 0.11}, "gap_eV": {"r²SCAN+rVV10": 0.82, "HSE06-D3(BJ)": 1.06}, "band_edges_from_the_vacuum_eV": {"r²SCAN+rVV10": {"highest_filled": -4.08, "lowest_empty": -3.26}, "HSE06-D3(BJ)": {"highest_filled": -4.13, "lowest_empty": -3.08}}, "dipole_e_Å": 0.11}, {"state": "the leaving gas", "is": "a molecule of C₂H₄", "stiff_vibrations_per_cm": [1383, 1472, 1684, 3119, 3139, 3196, 3225], "bonded_neighbours_Å": {"C103": "H109 1.08, H108 1.08, C104 1.32", "C104": "H105 1.08, H106 1.08, C103 1.32"}, "bader_charges_e": {"C103": -0.03, "C104": -0.03}, "homo_lumo_gap_eV": {"r²SCAN+rVV10": 6.24, "HSE06-D3(BJ)": 7.1}}]}, "structures": {"about": "Positions in Å of the reacting groups and the atoms that hold them, with the vacuum along +z. The slab is periodic in its plane, so two bonded atoms may be printed a cell apart. The minima and saddles are r²SCAN+rVV10's.", "the path's start": "In4 9.64 4.16 18.53; In6 13.17 6.09 17.80; P13 10.70 1.97 17.69; P14 7.19 4.16 17.59; P17 10.71 6.37 17.68; In29 10.78 6.24 15.15; C103 9.37 4.35 20.70; C104 8.48 5.54 21.05; H105 7.49 5.43 20.60; H106 8.34 5.64 22.13; H107 8.90 6.48 20.68; H108 8.95 3.41 21.06; H109 10.36 4.45 21.15", "the saddle": "In4 9.75 4.02 18.35; In6 13.31 6.09 17.80; P13 10.69 1.74 17.77; P14 7.22 4.13 17.61; P17 10.84 6.20 17.54; In29 10.76 6.31 14.98; C103 9.59 4.95 20.48; C104 9.71 6.37 20.37; H105 8.83 6.99 20.27; H106 10.60 6.87 20.75; H107 10.22 6.78 18.81; H108 8.60 4.58 20.74; H109 10.37 4.45 21.04", "the path's end": "In4 9.57 3.99 18.52; In6 13.33 6.13 17.81; P13 10.66 1.80 17.77; P14 7.16 4.15 17.56; P17 10.83 6.10 17.57; In29 10.79 6.25 15.00; C103 9.24 4.60 20.72; C104 8.23 5.61 20.76; H105 7.19 5.36 20.89; H106 8.47 6.65 20.57; H107 10.38 7.36 18.03; H108 8.98 3.66 21.20; H109 10.24 4.93 20.98"}, "run_times": ["relaxations with the learned potential PET-MAD and D3(BJ) (109 atoms): 74 s on 8 vCPUs (AMD EPYC).", "search for the step's paths with the learned potential PET-MAD and D3(BJ) (109 atoms): 2,591 s on 16 vCPUs (AMD EPYC).", "r²SCAN+rVV10 relaxation in our DFT code, with the learned potential PET-MAD choosing the steps, 2 runs (103 to 109 atoms): 310 to 396 s each on 32 vCPUs (AMD EPYC).", "r²SCAN+rVV10 single point in our DFT code, with a search for lower electronic states, 5 runs (103 to 109 atoms): 217 to 452 s each on 32 vCPUs (AMD EPYC, AMD EPYC 9755).", "r²SCAN+rVV10 search for saddles and their ends in our DFT code, with the learned potential PET-MAD choosing the steps (109 atoms): 3,637 s on 32 vCPUs (AMD EPYC).", "r²SCAN+rVV10 relaxation of a molecule in our DFT code, with the learned potential PET-MAD choosing the steps (6 atoms): 14 s on 8 vCPUs (AMD EPYC).", "r²SCAN+rVV10 single point of a molecule in our DFT code, with a search for lower electronic states (6 atoms): 23 s on 8 vCPUs (AMD EPYC).", "rev-vdW-DF2 single point of a molecule in our DFT code, with a search for lower electronic states (6 atoms): 12 s on 8 vCPUs (AMD EPYC).", "RPBE single point of a molecule in our DFT code, with a search for lower electronic states (6 atoms): 7 s on 8 vCPUs (AMD EPYC).", "HSE06-D3(BJ) single point of a molecule in our DFT code, with a search for lower electronic states (6 atoms): 22 s on 8 vCPUs (AMD EPYC).", "rev-vdW-DF2 single point in our DFT code, with a search for lower electronic states (109 atoms): 226 s on 32 vCPUs (AMD EPYC).", "RPBE single point in our DFT code, with a search for lower electronic states (109 atoms): 282 s on 32 vCPUs (AMD EPYC).", "HSE06-D3(BJ) single point in our DFT code, with a search for lower electronic states (109 atoms): 33 s on one H100.", "rev-vdW-DF2 single points on 3 structures in our DFT code, with a search for lower electronic states (109 atoms): 512 s on 32 vCPUs (AMD EPYC).", "RPBE single points on 3 structures in our DFT code, with a search for lower electronic states (109 atoms): 452 s on 32 vCPUs (Intel Xeon).", "HSE06-D3(BJ) single points on 3 structures in our DFT code, with a search for lower electronic states (109 atoms): 102 s on one H100.", "r²SCAN+rVV10 force constants by finite differences in our DFT code, 4 runs (103 to 109 atoms): 1,530 to 2,356 s each on 32 vCPUs (AMD EPYC, Intel Xeon).", "r²SCAN+rVV10 force constants by finite differences in our DFT code (6 atoms): 110 s on 8 vCPUs (AMD EPYC)."]}